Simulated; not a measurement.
{"material": "Pt(111) on TiSi₂(010) (C54 structure)", "family": "metal films on ceramics with which they would react", "design": {"metal": "Pt(111)", "substrate": "TiSi2(010)"}, "interface": "Pt(111) on TiSi₂(010) (C54 structure)", "metal_structure": "fcc", "model": "A clean film on a clean face, at 0 K. It is strained to a common cell with at least six of its atoms to a layer, and never to a smaller one or a multiple of that, even where the two lattices match, so it usually meets the face at many different sites. The work of adhesion is the work to part them, or twice the metal's surface energy if that is less. The contact angle follows from it by the Young–Dupré equation.", "method": "r²SCAN+rVV10 with PAW at 450 eV, in the DFT code. The learned potential PET-MAD searched for the face's reconstruction and the film's placing, and DFT relaxed the lowest that it found, with the ceramic's lower half held and the film's outer layers rigid. There is no dipole correction. Each material's crystal and surface energy, and an insulator's band edges, were calculated once beforehand, and aren't among this design's timed runs.", "check_against_measurements": {"summary": "This method failed its check. On 45 pairs that would react, changes in the work of adhesion were 1.3 J/m² from those of liquid drops, mostly read at second hand, where 0.45 was allowed and predicting none gives 0.94. Under half of the large changes had the right sign. The drops' works were divided by 0.78, for temperature. A real drop lies on the products of its reaction, while this film lies on the unreacted crystal. The angle was not scored, and the height and any barrier are unchecked.", "properties": {}}, "known_limit": "The work to part is the strained film's, while the metal's surface energy is the unstrained one. The contact angle, the cap on the work of adhesion and any interface energy therefore mix the two, and may be biased where the strain changes the film's area by over 5%, as it does in this cell. The size of that bias wasn't calculated.", "work_of_adhesion_J_per_m2": 4.2, "work_to_part_J_per_m2": 4.29, "work_to_part_before_sides_relax_J_per_m2": 4.63, "work_to_part_by_PET_MAD_J_per_m2": 3.6, "given_back_as_sides_relax_J_per_m2": {"film": 0.17, "ceramic": 0.18}, "contact_angle_degrees": 0, "metal_surface_energy_J_per_m2": 2.1, "ceramic_surface_energy_mean_of_both_faces_J_per_m2": 2.17, "first_layer_above_highest_ceramic_atom_angstrom": 1.7, "first_layer_to_nearest_ceramic_atom": {"Pt–Si": {"least_angstrom": 2.31, "mean_angstrom": 2.39, "film_atoms": 13, "film_atoms_near_the_least": 13, "near_means_within_angstrom": 0.35}, "Pt–Ti": {"least_angstrom": 2.54, "mean_angstrom": 2.87, "film_atoms": 13, "film_atoms_near_the_least": 9, "near_means_within_angstrom": 0.35}}, "in_the_top_angstrom_of_a_cell_of_the_bare_face": "1 Si and 1 Ti", "area_angstrom2": 81.2, "film_principal_strains": [-0.0177, -0.0467], "angle_as_laid_between_film_shortest_in_plane_bond_and_face_shortest_repeat_degrees": 14.3, "k_mesh": [3, 3, 1], "crystals": ["TiSi₂ is indexed in Fddd, with a = 4.771 Å, b = 8.210 Å, c = 8.514 Å, as DFT relaxed it. It started from the Crystallography Open Database's entry 1532210, which PET-MAD relaxed first."], "structure_relaxed_by_PET_MAD": {"cell_angstrom": [[9.541, 0.0, 0.0], [-4.771, 8.514, 0.0], [0.0, 0.0, 27.165]], "elements": ["Si", "Si", "Si", "Si", "Ti", "Ti", "Ti", "Ti", "Si", "Si", "Si", "Si", "Si", "Si", "Si", "Si", "Ti", "Ti", "Ti", "Ti", "Si", "Si", "Si", "Si", "Si", "Si", "Si", "Si", "Ti", "Ti", "Ti", "Ti", "Si", "Si", "Si", "Si", "Si", "Si", "Si", "Si", "Ti", "Ti", "Ti", "Ti", "Si", "Si", "Si", "Si", "Pt", "Pt", "Pt", "Pt", "Pt", "Pt", "Pt", "Pt", "Pt", "Pt", "Pt", "Pt", "Pt", "Pt", "Pt", "Pt", "Pt", "Pt", "Pt", "Pt", "Pt", "Pt", "Pt", "Pt", "Pt", "Pt", "Pt", "Pt", "Pt", "Pt", "Pt", "Pt", "Pt", "Pt", "Pt", "Pt", "Pt", "Pt", "Pt", "Pt", "Pt", "Pt", "Pt", "Pt", "Pt", "Pt", "Pt", "Pt", "Pt", "Pt", "Pt", "Pt"], "positions_angstrom": [[-2.183, 8.292, 5.5], [0.202, 4.036, 5.5], [2.588, 8.292, 5.5], [4.973, 4.036, 5.5], [8.311, 2.076, 6.058], [5.926, 6.332, 6.058], [3.541, 2.076, 6.058], [1.155, 6.332, 6.058], [0.06, 0.004, 6.697], [-2.326, 4.261, 6.697], [4.83, 0.004, 6.697], [2.445, 4.261, 6.697], [1.152, 2.168, 7.199], [-1.233, 6.425, 7.199], [5.923, 2.168, 7.199], [3.538, 6.425, 7.199], [2.358, 0.022, 8.166], [-0.028, 4.279, 8.166], [7.128, 0.022, 8.166], [4.743, 4.279, 8.166], [-1.193, 2.128, 8.786], [-3.578, 6.386, 8.786], [3.578, 2.128, 8.786], [1.193, 6.386, 8.786], [9.513, 0.0, 9.332], [7.146, 4.26, 9.337], [4.762, 0.001, 9.346], [2.355, 4.26, 9.344], [1.156, 2.145, 10.147], [-1.211, 6.42, 10.158], [5.964, 2.126, 10.151], [3.562, 6.366, 10.151], [2.359, 0.066, 10.924], [-0.038, 4.291, 10.898], [7.165, -0.012, 10.913], [4.755, 4.198, 10.902], [-1.199, 2.139, 11.299], [-3.594, 6.396, 11.159], [3.556, 2.13, 11.357], [1.182, 6.392, 11.473], [4.704, 8.35, 12.25], [7.181, 4.412, 12.237], [0.064, 8.551, 12.172], [2.295, 4.23, 12.176], [1.06, 2.064, 12.737], [-1.891, 7.036, 12.799], [6.142, 2.146, 12.73], [4.323, 5.671, 12.805], [9.64, 10.916, 14.642], [7.138, 10.294, 14.63], [4.509, 9.637, 14.56], [11.466, 8.917, 14.234], [7.856, 12.948, 14.638], [5.307, 12.283, 14.296], [12.267, 11.56, 14.527], [5.991, 14.858, 13.841], [3.476, 14.133, 14.549], [10.447, 13.525, 14.608], [8.916, 8.259, 14.642], [1.559, 16.196, 14.618], [8.519, 15.581, 14.573], [11.157, 10.506, 17.003], [8.588, 9.847, 17.037], [6.001, 9.218, 17.029], [12.962, 8.564, 16.942], [9.318, 12.485, 17.04], [6.736, 11.852, 17.003], [4.177, 11.189, 16.956], [7.459, 14.467, 16.982], [4.929, 13.795, 16.886], [2.358, 13.134, 17.006], [5.655, 16.396, 16.926], [3.084, 15.737, 17.037], [10.038, 15.108, 17.023], [12.609, 10.112, 19.398], [10.04, 9.457, 19.398], [7.472, 8.802, 19.398], [4.903, 8.147, 19.398], [10.774, 12.077, 19.398], [8.206, 11.422, 19.398], [5.637, 10.767, 19.398], [8.94, 14.042, 19.398], [6.371, 13.387, 19.398], [3.802, 12.732, 19.398], [7.105, 16.006, 19.398], [4.536, 15.351, 19.398], [1.967, 14.696, 19.398], [9.673, 10.985, 21.665], [7.105, 10.33, 21.665], [4.536, 9.675, 21.665], [11.508, 9.02, 21.665], [7.838, 12.95, 21.665], [5.27, 12.295, 21.665], [12.242, 11.64, 21.665], [6.004, 14.915, 21.665], [3.435, 14.26, 21.665], [10.407, 13.605, 21.665], [8.939, 8.366, 21.665], [1.6, 16.224, 21.665], [8.572, 15.57, 21.665]]}, "structure_relaxed_by_DFT": {"cell_angstrom": [[9.541, 0.0, 0.0], [-4.771, 8.514, 0.0], [0.0, 0.0, 27.165]], "elements": ["Si", "Si", "Si", "Si", "Ti", "Ti", "Ti", "Ti", "Si", "Si", "Si", "Si", "Si", "Si", "Si", "Si", "Ti", "Ti", "Ti", "Ti", "Si", "Si", "Si", "Si", "Si", "Si", "Si", "Si", "Ti", "Ti", "Ti", "Ti", "Si", "Si", "Si", "Si", "Si", "Si", "Si", "Si", "Ti", "Ti", "Ti", "Ti", "Si", "Si", "Si", "Si", "Pt", "Pt", "Pt", "Pt", "Pt", "Pt", "Pt", "Pt", "Pt", "Pt", "Pt", "Pt", "Pt", "Pt", "Pt", "Pt", "Pt", "Pt", "Pt", "Pt", "Pt", "Pt", "Pt", "Pt", "Pt", "Pt", "Pt", "Pt", "Pt", "Pt", "Pt", "Pt", "Pt", "Pt", "Pt", "Pt", "Pt", "Pt", "Pt", "Pt", "Pt", "Pt", "Pt", "Pt", "Pt", "Pt", "Pt", "Pt", "Pt", "Pt", "Pt", "Pt"], "positions_angstrom": [[-2.183, 8.292, 5.5], [0.202, 4.036, 5.5], [2.588, 8.292, 5.5], [4.973, 4.036, 5.5], [8.311, 2.076, 6.058], [5.926, 6.332, 6.058], [3.541, 2.076, 6.058], [1.155, 6.332, 6.058], [0.06, 0.004, 6.697], [-2.326, 4.261, 6.697], [4.83, 0.004, 6.697], [2.445, 4.261, 6.697], [1.152, 2.168, 7.199], [-1.233, 6.425, 7.199], [5.923, 2.168, 7.199], [3.538, 6.425, 7.199], [2.358, 0.022, 8.166], [-0.028, 4.279, 8.166], [7.128, 0.022, 8.166], [4.743, 4.279, 8.166], [-1.193, 2.128, 8.786], [-3.578, 6.386, 8.786], [3.578, 2.128, 8.786], [1.193, 6.386, 8.786], [9.514, -0.013, 9.362], [7.161, 4.273, 9.365], [4.762, 0.003, 9.382], [2.375, 4.256, 9.384], [1.171, 2.137, 10.091], [-1.196, 6.414, 10.161], [5.964, 2.128, 10.094], [3.56, 6.364, 10.154], [2.368, 0.079, 10.899], [-0.007, 4.286, 10.86], [7.155, -0.012, 10.865], [4.761, 4.189, 10.895], [-1.199, 2.138, 11.301], [-3.591, 6.394, 11.198], [3.561, 2.132, 11.504], [1.188, 6.393, 11.558], [4.671, 8.381, 12.226], [7.238, 4.408, 12.212], [0.075, 8.571, 12.17], [2.302, 4.224, 12.172], [0.98, 2.113, 12.678], [-1.846, 7.005, 12.764], [6.187, 2.154, 12.68], [4.24, 5.76, 12.771], [9.636, 10.959, 14.573], [7.129, 10.326, 14.533], [4.513, 9.668, 14.541], [11.458, 8.972, 14.259], [7.849, 12.984, 14.6], [5.292, 12.301, 14.289], [12.244, 11.597, 14.53], [5.982, 14.894, 13.96], [3.458, 14.161, 14.558], [10.417, 13.571, 14.53], [8.9, 8.294, 14.592], [1.567, 16.215, 14.557], [8.513, 15.626, 14.581], [11.141, 10.515, 16.966], [8.569, 9.862, 16.959], [5.996, 9.233, 16.972], [12.954, 8.585, 16.919], [9.302, 12.488, 16.983], [6.726, 11.86, 16.939], [4.167, 11.207, 16.921], [7.45, 14.478, 16.952], [4.915, 13.805, 16.853], [2.329, 13.149, 16.969], [5.644, 16.407, 16.858], [3.069, 15.757, 17.003], [10.028, 15.12, 16.966], [12.603, 10.095, 19.322], [10.034, 9.44, 19.322], [7.466, 8.785, 19.322], [4.897, 8.13, 19.322], [10.768, 12.059, 19.322], [8.2, 11.404, 19.322], [5.631, 10.75, 19.322], [8.934, 14.024, 19.322], [6.365, 13.369, 19.322], [3.796, 12.714, 19.322], [7.099, 15.989, 19.322], [4.53, 15.334, 19.322], [1.961, 14.679, 19.322], [9.667, 10.968, 21.588], [7.099, 10.313, 21.588], [4.53, 9.658, 21.588], [11.502, 9.003, 21.588], [7.832, 12.933, 21.588], [5.264, 12.278, 21.588], [12.236, 11.623, 21.588], [5.998, 14.897, 21.588], [3.429, 14.242, 21.588], [10.401, 13.588, 21.588], [8.933, 8.348, 21.588], [1.594, 16.207, 21.588], [8.566, 15.552, 21.588]]}, "work_of_adhesion_is_capped": "The calculated work to part is larger than the metal's own work of cohesion, so the work of adhesion is the latter. The work to part is the interface's, and a margin of under about 0.1 J/m² doesn't settle which would break first.", "notes_on_the_results": {"warnings": ["By PET-MAD's energies of known phases, these two would react, by 0.66 eV an atom. This is their contact before any new phase has grown."]}, "run_times": ["search of a film's placings with PET-MAD (100 atoms): 130 s on 16 vCPUs (AMD EPYC).", "r²SCAN+rVV10 relaxation of a slab, 5 runs (48 to 100 atoms): 65 to 287 s each on 16 vCPUs (AMD EPYC, Intel Xeon)."]}